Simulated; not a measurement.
{"subject": "a clean grain boundary", "material": "Rh (fcc)", "boundary": "Σ3 (7 7 -11)/(-5 -5 13)[1-10] asymmetric tilt boundary", "method": "Plane-wave PAW DFT in our DFT code, at 0 K, without vibrations or spin–orbit coupling. The cell is a periodic bicrystal of 125 atoms, with two equivalent boundaries about 16 Å apart. r²SCAN relaxed its atoms (to 0.01 eV/Å, from a shaken start in place of the program's test for saddles) and its third vector, with the other two held at r²SCAN's bulk lattice. The boundary's energy is the bicrystal's excess over the perfect crystal, on the same k-points in the plane. The work of separation is the energy to part one boundary into two faces in the same repeat, so it has no plastic work and no larger reconstruction. The faces are as the cut leaves them, and may keep part of the boundary. r²SCAN relaxed the faces on a coarser mesh, and their energy is on the bicrystal's. The values in PBEsol and RPBE are single points on r²SCAN's structures, scaled evenly to each method's own bulk volume. The bicrystal's mesh has 64 k-points, a Gaussian smearing of 0.15 eV is extrapolated to none, and the smooth cutoff's middle is 450 eV in r²SCAN, 450 eV in PBEsol and 450 eV in RPBE. The search for lower electronic states was on for these energies.", "search": "Potentials only proposed the structures. 1,944 trials, many with annealing, varied the grains' slide and the boundary's number of atoms, in repeats of up to 2 coincidence cells. Most ran on the learned potential NEP89, and the learned potential PET-MAD ranked the best. The first two searches, which were independent, ended on the same energy. r²SCAN relaxed 3 candidates, and this is the lowest that ended soundly, or the simplest within 0.003 J/m² plus 0.7% of it. The cut is the weakest that the potential found among 93 flat and wavy ones, with the two weakest compared in r²SCAN.", "lab_check": "This sort missed its lab check, of clean boundaries in metals. The median of three of our higher-energy boundaries stood for a polycrystal. The energies were measured hot, and ours are at 0 K. Works of separation are unchecked.", "our_tests": "These are of samples from all our crystals. Of 62 boundaries searched again, about three times as long and from other seeds, 4 fell by 3 to 5% in energy and no other by over 1%. In 30, grains 1.7 times as thick changed the energy by 1.3% on average (at most 6.5%), and the excess volume by 0.03 Å (10% of its mean). Relaxing 13 again, with no symmetry and the program's own tolerances and test for saddles, left 12 within 0.5%, while one grain of the other transformed. On six, VASP's r²SCAN was within 3% of our DFT code's in the work of separation, and in the energy within 4%, or 0.003 J/m² for a twin of 0.02.", "geometry": {"disorientation_deg": 60.0, "lower_grain's_directions": {"x": "[1-10]", "y": "[-11 -11 -14]"}, "r²SCAN_lattice_constants_A": [3.801, 3.801, 3.801], "in_series": ["the misorientation of the (111) twin, on other planes through [1-10], at 83.3° (the plane's inclination to (111))"]}, "boundary_energy_J_m2": {"r²SCAN": 1.159, "PBEsol": 1.278, "RPBE": 1.041}, "work_of_separation_J_m2": {"r²SCAN": 4.08, "PBEsol": 4.41, "RPBE": 3.22}, "agreement": "The methods agree on the sign of the boundary's energy, and span 20% of r²SCAN's value. The methods agree on the sign of the work of separation, and span 29% of r²SCAN's value.", "r²SCAN_plain_faces": {"about": "r²SCAN relaxed the perfect crystal's slab, 14 Å thick or more and in its smallest repeat, at the flat cut on this plane that the potential found weakest. Where the grains' planes differ, it's the mean of their two slabs. The work to those faces is the work of that cleaving less the boundary's energy.", "work_of_cleaving_the_perfect_crystal_J_m2": 5.2, "work_of_separation_to_those_faces_J_m2": 4.04}, "r²SCAN_form": {"about": "A bond joins atoms within 3.24 Å. An atom is disturbed if its nearest shells, of twelve or more atoms, lie, as a root mean square, over a tenth of the shortest bond from their places in either grain. A hole's radius is the distance from its middle to the nearest nucleus. Counts are for one boundary.", "excess_volume_A3_per_A2": 0.26, "repeat_in_coincidence_cells": 1, "repeat's_area_A2": 53.4, "the_boundary's_plane_is": "no mirror or glide plane", "disturbed_atoms_per_nm2": 37.4, "net_bonds_missing_per_nm2": 20.6, "bonds_cut_in_separation_per_nm2": 35.6, "shortest_distances_A": {"bicrystal": {"Rh–Rh": 2.56}, "bulk": {"Rh–Rh": 2.69}}, "roomiest_hole's_radius_A": {"bicrystal": 2.05, "bulk": 1.9}}, "r²SCAN_sites": {"about": "The 12 most disturbed of the boundary's unlike sites, and then the bulk's.", "columns": ["element", "height_over_the_boundary_A", "in_each_repeat", "bonds", "shortest_bond_A", "mean_bond_A", "voronoi_volume_A3", "bader_charge_e"], "rows": [["Rh", 0.22, 1, 10, 2.56, 2.64, 14.4, 0.0], ["Rh", -1.2, 1, 10, 2.62, 2.65, 14.4, -0.01], ["Rh", -0.43, 1, 10, 2.61, 2.65, 14.5, 0.01], ["Rh", 1.0, 1, 10, 2.56, 2.63, 14.2, -0.01], ["Rh", -0.46, 1, 12, 2.58, 2.75, 14.6, -0.02], ["Rh", 0.37, 1, 11, 2.63, 2.74, 15.2, 0.01], ["Rh", 1.22, 1, 11, 2.61, 2.66, 14.0, -0.01], ["Rh", 0.4, 1, 11, 2.62, 2.69, 14.6, -0.01], ["Rh", -1.79, 1, 11, 2.56, 2.64, 13.7, -0.02], ["Rh", -1.01, 1, 11, 2.56, 2.65, 13.8, -0.02], ["Rh", 1.8, 1, 11, 2.64, 2.71, 14.8, 0.0], ["Rh", 1.36, 1, 11, 2.63, 2.71, 14.8, 0.0], ["Rh", "bulk", null, 12, 2.69, 2.69, 13.7, 0.0]]}, "r²SCAN_other_forms": [{"repeat_in_coincidence_cells": 1, "boundary_energy_J_m2": 1.162, "excess_volume_A3_per_A2": 0.2}, {"repeat_in_coincidence_cells": 1, "boundary_energy_J_m2": 1.26, "excess_volume_A3_per_A2": 0.25}], "r²SCAN_structure": {"about": "The relaxed bicrystal, in Cartesian Å. One boundary lies at z = 16.31, and the other at about 0.", "cell": [[2.687, 0.0, 0.0], [-1.344, 19.885, 0.0], [1.344, -2.507, 32.618]], "atoms": ["Rh 1.34 5.81 0.56", "Rh 0.00 15.31 0.59", "Rh 0.00 8.02 1.14", "Rh 1.34 10.40 1.32", "Rh 0.00 19.09 1.33", "Rh 0.00 1.41 1.92", "Rh 0.00 12.60 2.00", "Rh 1.34 3.73 2.22", "Rh 1.34 14.80 2.73", "Rh 0.00 5.99 2.82", "Rh 0.00 17.05 3.00", "Rh 1.34 8.30 3.38", "Rh 1.34 19.31 3.61", "Rh 0.00 10.56 3.74", "Rh 1.34 1.73 4.17", "Rh 1.34 12.81 4.37", "Rh 0.00 4.00 4.58", "Rh 0.00 15.08 4.97", "Rh 1.34 6.28 5.13", "Rh 1.34 17.34 5.37", "Rh 0.00 8.56 5.66", "Rh 1.34 -0.28 5.92", "Rh 1.34 10.81 6.12", "Rh 2.69 2.00 6.45", "Rh 0.00 13.06 6.70", "Rh 1.34 4.28 6.89", "Rh 1.34 15.34 7.25", "Rh 0.00 6.55 7.44", "Rh 0.00 17.61 7.68", "Rh 1.34 8.82 7.99", "Rh 2.69 0.00 8.22", "Rh 0.00 11.07 8.45", "Rh 1.34 2.28 8.76", "Rh 1.34 13.33 9.01", "Rh 2.69 4.55 9.19", "Rh 0.00 15.61 9.56", "Rh 1.34 6.82 9.74", "Rh 1.34 17.88 9.99", "Rh 0.00 9.08 10.33", "Rh 1.34 0.28 10.52", "Rh 1.34 11.32 10.78", "Rh 2.69 2.55 11.07", "Rh 0.00 13.60 11.31", "Rh 1.34 4.80 11.47", "Rh 1.34 15.89 11.86", "Rh 0.00 7.08 12.07", "Rh 0.00 18.15 12.27", "Rh 1.34 9.32 12.70", "Rh 2.69 0.57 12.83", "Rh 0.00 11.59 13.06", "Rh 1.34 2.83 13.44", "Rh 1.34 13.90 13.62", "Rh 2.69 5.08 13.71", "Rh 0.00 16.16 14.22", "Rh 1.34 7.28 14.44", "Rh 1.34 18.47 14.52", "Rh 1.34 0.80 15.11", "Rh 0.00 9.49 15.12", "Rh 1.34 11.86 15.30", "Rh 1.34 4.57 15.85", "Rh 0.00 14.08 15.88", "Rh 0.00 17.62 16.53", "Rh 2.69 6.99 16.68", "Rh 2.69 2.38 16.70", "Rh 0.00 11.02 17.31", "Rh 1.34 15.59 17.53", "Rh 1.34 0.18 17.67", "Rh 2.69 4.67 18.08", "Rh 1.34 8.90 18.11", "Rh 0.00 13.44 18.45", "Rh 1.34 17.99 18.75", "Rh 1.34 2.55 19.02", "Rh 2.69 6.94 19.31", "Rh 1.34 11.39 19.52", "Rh 0.00 15.87 19.81", "Rh 2.69 0.45 20.00", "Rh 1.34 4.88 20.36", "Rh 2.69 9.30 20.50", "Rh 1.34 13.76 20.77", "Rh 0.00 18.24 21.07", "Rh 2.69 2.79 21.33", "Rh 1.34 7.24 21.60", "Rh 0.00 11.68 21.82", "Rh 1.34 16.14 22.09", "Rh 1.34 0.70 22.33", "Rh 2.69 5.15 22.65", "Rh 1.34 9.59 22.83", "Rh 0.00 14.04 23.09", "Rh 2.69 -1.39 23.38", "Rh 1.34 3.06 23.65", "Rh 2.69 7.51 23.90", "Rh 1.34 11.96 24.12", "Rh 0.00 16.41 24.41", "Rh 2.69 0.97 24.65", "Rh 1.34 5.42 24.94", "Rh 2.69 9.87 25.15", "Rh 1.34 14.32 25.40", "Rh 1.34 -1.12 25.68", "Rh 2.69 3.33 25.97", "Rh 1.34 7.79 26.23", "Rh 2.69 12.23 26.41", "Rh 1.34 16.68 26.73", "Rh 1.34 1.24 26.97", "Rh 2.69 5.70 27.24", "Rh 1.34 10.14 27.46", "Rh 2.69 14.59 27.73", "Rh 2.69 -0.86 27.99", "Rh 1.34 3.61 28.29", "Rh 2.69 8.08 28.56", "Rh 1.34 12.50 28.70", "Rh 0.00 16.93 29.05", "Rh 2.69 1.51 29.25", "Rh 1.34 5.99 29.54", "Rh 2.69 10.44 29.75", "Rh 1.34 14.83 30.04", "Rh 1.34 -0.61 30.30", "Rh 2.69 3.93 30.61", "Rh 1.34 8.48 30.95", "Rh 2.69 12.71 30.98", "Rh 1.34 17.20 31.39", "Rh 1.34 1.79 31.53", "Rh 2.69 6.36 31.75", "Rh 2.69 15.00 32.35", "Rh 2.69 10.39 32.38", "Rh 2.69 -0.24 32.53"]}, "notes_on_the_results": {"doubts": ["In r²SCAN the cleaved cell is spin-polarised."]}, "run_times": ["search for the boundary's low forms, on the learned potential NEP89 (in LAMMPS) and the learned potential PET-MAD, 2 runs: 1,341 to 1,384 s each on 16 vCPUs (AMD EPYC).", "r²SCAN relaxation of the bulk, in our DFT code (1 atoms): 15 s on 16 vCPUs (AMD EPYC).", "r²SCAN relaxation of one form of the boundary, with single points of it and of the perfect crystal, in our DFT code, 3 runs (124 to 127 atoms): 1,110 to 1,621 s each on 16 vCPUs (AMD EPYC).", "r²SCAN single points of the bicrystal and the perfect crystal, in our DFT code (125 atoms): 4,974 s on 32 vCPUs (Intel Xeon).", "search for the weakest cut, on the learned potential PET-MAD (125 atoms): 121 s on 16 vCPUs (AMD EPYC).", "r²SCAN relaxation and single point of the cleaved cell, in our DFT code (125 atoms): 540 s on one H100.", "r²SCAN relaxation and single point of the cleaved cell, in our DFT code (125 atoms): 11,150 s on 32 vCPUs (AMD EPYC).", "PBEsol relaxation of the bulk, in our DFT code (1 atoms): 12 s on 16 vCPUs (AMD EPYC).", "PBEsol single points of the bicrystal and the perfect crystal, in our DFT code (125 atoms): 92 s on one H100.", "PBEsol single point of the cleaved cell, in our DFT code (125 atoms): 66 s on one H100.", "RPBE relaxation of the bulk, in our DFT code (1 atoms): 13 s on 16 vCPUs (AMD EPYC).", "RPBE single points of the bicrystal and the perfect crystal, in our DFT code, in which at least one calculation stopped for want of memory: 1,561 s on 16 vCPUs (Intel Xeon).", "RPBE single points of the bicrystal and the perfect crystal, in our DFT code (125 atoms): 101 s on one H100.", "RPBE single point of the cleaved cell, in our DFT code (125 atoms): 75 s on one H100.", "r²SCAN single points of the bicrystal and the perfect crystal, in our DFT code, 2 runs (124 to 127 atoms): 230 to 238 s each on one H100.", "search for the perfect crystal's weakest flat cut, on the learned potential PET-MAD (55 atoms): 44 s on 8 vCPUs (AMD EPYC).", "r²SCAN relaxation and single point of the cleaved cell, in our DFT code, 2 runs (55 atoms): 1,886 to 3,722 s each on 16 vCPUs (AMD EPYC)."]}